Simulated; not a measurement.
{"formula": "Y5Ge6", "space_group": "Cmmm", "property": "surface energy and work function", "of": {"face": "(1 1 0)", "termination": "Ge, with Y at 0.29 Å, Ge at 0.70 Å and Y at 1.02 Å beneath it as cut"}, "method": {"name": "r²SCAN on a slab", "program": "dft", "known_error": "In our r²SCAN tests, work functions were 0.2 eV too low on average and up to 0.7 (37 faces of 16 crystals), and five elements' mean surface energies within 21% of measurement; compounds' are untested."}, "notes": ["The surface stress is rough: in our test on one face of a metal, it went from 0.8 to 1.9 N/m with the mesh and the thickness.", "The cut breaks 19.2 Y–Ge (2.94 to 3.16 Å), 6.4 Ge–Ge (2.43 to 2.69 Å) and 1.6 Y–Y (3.55 Å) bonds per nm², for the two new faces together.", "The slab is bare and stoichiometric. A learned potential (PET-OMat) chose its cut and starting positions, from which r²SCAN relaxed it. A reconstruction may have been missed, and no other thickness was tried."], "structure": {"cell": {"a": 3.971, "b": 29.012, "c": 4.262}, "sites": [["Y", "2a", 0, 0, 0], ["Y", "4i", 0, 0.3856, 0], ["Y", "4j", 0, 0.1992, 0.5], ["Ge", "4i", 0, 0.2813, 0], ["Ge", "4j", 0, 0.0996, 0.5], ["Ge", "4j", 0, 0.4581, 0.5]], "relaxed_in": "r²SCAN", "starting_structure": "a calculated one from the Alexandria database", "slab": {"atoms": 33, "thickness_A": 11.8, "surface_cell": {"a": 4.26, "b": 14.64, "gamma": 90.0}}}, "values": {"surface_energy_J_per_m2": 1.01, "work_function_eV": 3.55, "tensile_surface_stress_averaged_over_directions_N_per_m": 2.1, "outer_atoms_move_out_from_slab_middle_A": {"Ge": 0.01}}, "ground_state": {"method": "r²SCAN", "program": "dft", "energy_above_hull_meV_per_atom": 45, "magnetic_order": "none"}, "run_times": {"this_property": ["The learned potential PET-OMat, first guess at the structure, which DFT may not use (11 atoms): 12 s on 4 vCPUs (AMD EPYC).", "The learned potential PET-OMat, screening and relaxations of candidate slabs, 3 runs (at most 112 atoms): from 41 s (1 face) to 4.2 min (14 faces) on 16 vCPUs (AMD EPYC), summing to 6.2 min.", "r²SCAN relaxation in a fixed cell, 5 runs (cell with vacuum): from 31 s (22 atoms, 45 k-points, 5 steps) to 69 s (33 atoms, 30 k-points, 5 steps) on 16 vCPUs (AMD EPYC), summing to 3.9 min.", "r²SCAN single point, 9 runs: from 28 s (22 atoms, 91 k-points, cell with vacuum) to 71 s (33 atoms, 56 k-points, cell with vacuum) on 16 vCPUs (AMD EPYC), summing to 6.6 min.", "Together these used 4.5 vCPU-hours.", "These runs were for 5 cuts of its faces together."]}}